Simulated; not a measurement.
{"formula": "Ba3Ag2S4", "space_group": "C2/m", "property": "Seebeck coefficient against doping and temperature", "of": {"carriers": "electrons"}, "method": {"name": "Boltzmann equation at a constant relaxation time, on r²SCAN's bands with spin–orbit coupling and without rVV10", "program": "The DFT code and BoltzTraP2 26.3.1", "known_error": "In our only tests with gaps over 1 eV in r²SCAN, on three oxides and TiCoSb, whose gaps reach 2.2 eV, it fell short of all 14 measured coefficients, typically by a third."}, "notes": ["BoltzTraP2 interpolated the bands from 242 k-points that symmetry leaves distinct, and misses further points near the edges by about 1 meV.", "Each mass is that of one parabolic band with as many electrons and the same conductivity or Seebeck coefficient.", "The values without an axis are for grains of all orientations side by side. In so low a symmetry the axes are the conductivity's principal ones, which are found anew at each doping and temperature.", "While one sign of carrier conducts, the coefficient depends on how the relaxation time changes with energy, and not on its length. The second set of values has scattering in proportion to the density of states, which in doped crystals missed measurements by more, nearly always falling short, and sometimes had the wrong sign.", "Doping only moves the Fermi level in the static crystal's bands, which is crude at 10²¹ per cm³. Phonon drag and polarons are left out, and whether the crystal can be so doped or so heated isn't calculated.", "The remaining notes are on the crystal's structure and ground state.", "r²SCAN+rVV10 puts Cu's and Ag's filled d levels too high, so such a compound's gap is typically 0.6 to 1.1 eV too narrow, and can close."], "values": {"net_doping_per_cm3": [1e+18, 1e+19, 1e+20, 1e+21], "seebeck_coefficient_microvolt_per_K": {"300 K": [-378, -198, -108, -24], "600 K": [-531, -339, -182, -57], "900 K": [-614, -418, -235, -87]}, "seebeck_coefficient_with_scattering_by_density_of_states_microvolt_per_K": {"300 K": [-306, -124, -1, 1], "600 K": [-411, -218, -64, -14], "900 K": [-489, -294, -120, -30]}, "seebeck_coefficient_by_axis_microvolt_per_K": {"best conducting": {"300 K": [-375, -193, -129, -34], "600 K": [-559, -368, -206, -70], "900 K": [-642, -445, -259, -101]}, "second": {"300 K": [-387, -210, -101, -12], "600 K": [-520, -329, -176, -40], "900 K": [-602, -406, -224, -68]}, "third": {"300 K": [-372, -190, -84, -6], "600 K": [-500, -307, -143, -35], "900 K": [-571, -374, -194, -66]}}, "conductivity_over_relaxation_time_1e18_per_ohm_m_s": {"300 K": [0.07, 0.67, 5.3, 32], "600 K": [0.055, 0.54, 4.7, 30], "900 K": [0.045, 0.44, 4.1, 29]}, "conductivity_over_relaxation_time_by_axis_1e18_per_ohm_m_s": {"best conducting": {"300 K": [0.078, 0.75, 6.6, 55], "600 K": [0.066, 0.66, 6.4, 53], "900 K": [0.061, 0.61, 6.0, 51]}, "second": {"300 K": [0.072, 0.7, 5.4, 28], "600 K": [0.057, 0.56, 4.7, 26], "900 K": [0.044, 0.43, 4.0, 24]}, "third": {"300 K": [0.06, 0.57, 3.8, 11], "600 K": [0.042, 0.4, 3.0, 11], "900 K": [0.028, 0.28, 2.3, 11]}}, "fermi_level_above_the_conduction_band_bottom_eV": {"300 K": [-0.04, 0.03, 0.14, 0.36], "600 K": [-0.17, -0.04, 0.1, 0.35], "900 K": [-0.33, -0.15, 0.05, 0.33]}, "conductivity_mass_in_electron_masses": {"300 K": [0.4, 0.42, 0.54, 0.89], "600 K": [0.51, 0.52, 0.6, 0.93], "900 K": [0.63, 0.64, 0.69, 0.98]}, "seebeck_mass_in_electron_masses": {"300 K": [0.41, 0.44, 0.85, 0.8], "600 K": [0.67, 0.7, 0.89, 0.96], "900 K": [0.85, 0.86, 0.93, 1.0]}, "highest_power_factor_over_relaxation_time_1e10_W_per_m_K2_s": {"300 K": 7.4, "600 K": 18, "900 K": 28}, "doping_at_that_power_factor_per_cm3": {"300 K": 2e+20, "600 K": 2e+20, "900 K": 3e+20}, "seebeck_coefficient_at_that_power_factor_microvolt_per_K": {"300 K": -85, "600 K": -134, "900 K": -153}, "with_a_coefficient_of_at_least_100_microvolt_per_K": {"highest_power_factor_over_relaxation_time_1e10_W_per_m_K2_s": {"300 K": 6.9}, "doping_at_that_power_factor_per_cm3": {"300 K": 1e+20}, "seebeck_coefficient_at_that_power_factor_microvolt_per_K": {"300 K": -101}}, "gap_of_these_bands_eV": 2.13}, "structure": {"cell": {"a": 14.461, "b": 4.246, "c": 9.272, "beta": 124.04}, "sites": [["Ag", "4i", 0.3161, 0, 0.625], ["Ba", "2a", 0, 0, 0], ["Ba", "4i", 0.3662, 0, 0.278], ["S", "4i", 0.0833, 0, 0.4015], ["S", "4i", 0.32, 0, 0.9065]], "relaxed_in": "r²SCAN+rVV10", "starting_structure": "a calculated one from the Alexandria database"}, "ground_state": {"method": "r²SCAN+rVV10", "program": "dft", "energy_above_hull_meV_per_atom": 10, "magnetic_order": "none"}, "notes_on_the_results": {"notes": ["The bands have a gap of 2.13 eV, against a gap of 2.14 eV without spin–orbit coupling.", "Within 0.3 eV of their bottom, the conduction bands have minima at Γ (one valley) and at the zone-boundary point k = (1, 0, 0) (one valley, 0.12 eV higher). Here k is in the reciprocal axes of the conventional cell. Valleys with a barrier of under 15 meV between them count as one.", "The highest power factor is sought among the dopings of 10¹⁷ to 10²¹ per cm³ that give the coefficient the carriers' own sign, and leave the Fermi level within 0.5 eV of the gap. At 300 K its coefficient is under 100 μV/K in size, so the carriers' own conduction of heat would leave a poor thermoelectric."]}, "run_times": {"this_property": ["r²SCAN single point, 2 runs (9 atoms): 7 s (48 k-points) and 14 s (189 k-points) on 4 vCPUs (AMD EPYC).", "r²SCAN single point with band energies, 3 runs (9 atoms, 48 k-points): from 7 s (bands at 15 k-points) to 14 s (bands at 89 k-points) on 4 vCPUs (AMD EPYC), summing to 29 s.", "r²SCAN+SOC single point with band energies, 3 runs (9 atoms, 48 k-points): from 22 s (bands at 86 k-points) to 35 s (bands at 133 k-points) on 16 vCPUs, summing to 80 s.", "BoltzTraP2, band interpolation and Boltzmann transport (9 atoms, 11 bands, 242 irreducible k-points): 4 s on 4 vCPUs (AMD EPYC).", "BoltzTraP2, band interpolation and search for valleys (9 atoms, 11 bands, 242 irreducible k-points): 3 s on 4 vCPUs (AMD EPYC).", "Together these used 25 vCPU-minutes."]}}